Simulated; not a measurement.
{"formula": "NiRh4Si2", "space_group": "R-3m", "property": "band gap", "method": {"name": "HSE06, without phonons or spin–orbit coupling", "program": "dft", "known_error": "In our tests HSE06 closed several narrow gaps, of up to 0.3 eV, and an optical one of 0.75 eV. A zero can also be false where the real crystal has a lower symmetry."}, "notes": ["The remaining notes are on the crystal's structure and ground state.", "r²SCAN can give a metal moments that are too large, or that the real one lacks, and can choose the wrong order."], "caution": "The crystal's structure or ground state is in some doubt; see the notes after the results.", "structure": {"cell": {"a": 4.043, "c": 19.783}, "sites": [["Ni", "3a", 0, 0, 0], ["Rh", "6c", 0, 0, 0.1257], ["Rh", "6c", 0, 0, 0.3752], ["Si", "6c", 0, 0, 0.247]], "relaxed_in": "r²SCAN", "starting_structure": "a calculated one from the Alexandria database"}, "values": {"band_gap_eV": 0.0}, "ground_state": {"method": "r²SCAN", "program": "dft", "energy_above_hull_meV_per_atom": 13, "band_gap_eV": 0.0, "magnetic_order": "ferromagnetic", "kind_of_order_is_decided_in_this_method": false}, "notes_on_the_results": {"notes": ["Neither spin has a gap at the Fermi level in HSE06.", "The remaining notes are on the crystal's structure and ground state.", "The magnetic order is undecided, since the lowest states are too close to rank with confidence."]}, "run_times": {"this_property": ["HSE06 single point with band energies (7 atoms, 196 k-points, bands at 8 k-points, spin-polarised): 93 s on 16 vCPUs (Intel Xeon).", "HSE06 single point (7 atoms, 196 k-points, spin-polarised): 51 s on 16 vCPUs (Intel Xeon).", "Together these used 38 vCPU-minutes."]}}